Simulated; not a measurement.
{"formula": "Sr5Zn2", "space_group": "C2/c", "property": "a calculation that gave no result", "of": {"calculation": "small strains"}, "method": {"name": "small strains, for the crystal as relaxed in r²SCAN", "program": "The DFT code for the ground state"}, "notes": ["The remaining notes are on the crystal's structure and ground state.", "r²SCAN can give a metal moments that are too large, or that the real one lacks, and can choose the wrong order."], "caution": "The crystal's structure or ground state is in some doubt; see the notes after the results.", "structure": {"cell": {"a": 18.84, "b": 7.526, "c": 8.336, "beta": 97.64}, "sites": [["Sr", "4e", 0, 0.0753, 0.25], ["Sr", "8f", 0.0916, 0.3977, 0.9207], ["Sr", "8f", 0.2168, 0.0823, 0.3113], ["Zn", "8f", 0.1115, 0.2026, 0.5794]], "relaxed_in": "r²SCAN", "starting_structure": "a calculated one from the Alexandria database"}, "ground_state": {"method": "r²SCAN", "program": "dft", "energy_above_hull_meV_per_atom": 23, "magnetic_order": "ferromagnetic", "kind_of_order_is_decided_in_this_method": false}, "notes_on_the_results": {"notes": ["A strained cell's electrons did not reach self-consistency.", "The remaining notes are on the crystal's structure and ground state.", "The magnetic order is undecided, since a rougher run with opposed spins, which are slight within the atomic spheres, ended near or below parallel spins and wasn't followed up."]}, "run_times": {"this_calculation": ["r²SCAN relaxation in a fixed cell for the elastic constants, with its SCF unconverged, 22 runs (14 atoms, 448 k-points, spin-polarised): 8.9 to 42 min each on 16 vCPUs (AMD EPYC), summing to 7.3 h.", "r²SCAN relaxation in a fixed cell for the elastic constants, 7 runs (14 atoms, 448 k-points, spin-polarised): from 23 min (4 steps) to 57 min (5 steps) on 16 vCPUs (AMD EPYC), summing to 4.1 h.", "r²SCAN relaxation in a fixed cell for the elastic constants, 8 runs (14 atoms, 448 k-points, spin-polarised): from 3.6 min to 9.2 min (both of those: 3 steps) on 16 vCPUs (AMD EPYC), summing to 46 min.", "r²SCAN single point for the elastic constants (14 atoms, 448 k-points, spin-polarised): 4.2 min on 16 vCPUs (AMD EPYC).", "Together these used 195 vCPU-hours."]}}